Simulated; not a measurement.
{"formula": "La2Ir4CuGe3", "space_group": "P-4m2", "property": "orbital make-up of the electronic states", "method": {"name": "r²SCAN, with Löwdin's projections of the states", "program": "our DFT code", "known_error": "In our tests on 61 crystals, our DFT code and VASP agreed within 0.05 eV on a centre and 1 point on a share nine times in ten, but another choice of orbitals often changes a share by 10 to 60% of itself, and typically moves a centre by 0.1 eV, or by 0.3 for an early metal's d and 0.7 for a metal's p."}, "notes": ["Our DFT code projects the states on free atoms' orbitals, made orthogonal by Löwdin's method, and our own script averages over energy, so counts and shares are approximate.", "A shell's centre is the mean energy of the middle 80% of its filled states, over all its element's atoms, and its marks are the means around their 10% and 90% points. Its count includes its share of the bonds, so a formally empty shell has one too.", "Energies are from the Fermi level, and states are counted down to −12 eV, or −17 for La 5d, Ge 4s and Ge 4p. A shell may have gaps between its marks, so its centre is a mean and needn't be a level. Weight in a distant band can pull a mark far out, and the centre too.", "Densities of states are of both spins, and are converged to about 5%, except beside narrow peaks and in dips. Those at the Fermi level are averaged over about 0.1 eV, so beside a steep edge they take in its tail.", "The rest of the states lies in shells that aren't named, such as most elements' outer s, or in no orbital, as between the atoms. Most metals' empty p shells aren't projected on, so their neighbours' counts and shares take in part of that weight.", "The d shell of La is wide enough to take in part of the neighbours' states, so its weight in the filled states and at the Fermi level can be too high.", "The f shell of La is empty in the free atom, so its count is mixed in from other states, and its weight in the filled states and at the Fermi level depends much on the projection.", "These states are calculated without spin–orbit coupling, which would split Ir 5d."], "structure": {"cell": {"a": 4.222, "c": 10.338}, "sites": [["La", "2g", 0, 0.5, 0.2571], ["Ir", "1a", 0, 0, 0], ["Ir", "1b", 0.5, 0.5, 0], ["Ir", "2g", 0, 0.5, 0.6328], ["Cu", "1c", 0.5, 0.5, 0.5], ["Ge", "1d", 0, 0, 0.5], ["Ge", "2g", 0, 0.5, 0.8719]], "relaxed_in": "r²SCAN", "starting_structure": "a calculated one from the Alexandria database"}, "values": {"filled_shells": {"La 5d": {"electrons_per_atom": 2.1, "centre_eV": -3.01, "lower_mark_eV": -7.8, "upper_mark_eV": -0.5}, "La 4f": {"electrons_per_atom": 0.2, "centre_eV": -2.09, "lower_mark_eV": -4.8, "upper_mark_eV": -0.3}, "Ir 5d": {"electrons_per_atom": 8.1, "centre_eV": -2.92, "lower_mark_eV": -5.1, "upper_mark_eV": -1.2}, "Cu 3d": {"electrons_per_atom": 9.7, "centre_eV": -2.95, "lower_mark_eV": -4.1, "upper_mark_eV": -1.4}, "Ge 4s": {"electrons_per_atom": 1.4, "centre_eV": -9.53, "lower_mark_eV": -10.6, "upper_mark_eV": -4.1}, "Ge 4p": {"electrons_per_atom": 2.8, "centre_eV": -4.08, "lower_mark_eV": -6.3, "upper_mark_eV": -1.0}}, "states_at_the_fermi_level_per_eV_per_atom": 0.5, "mean_states_per_eV_per_atom_in_ranges_from_the_fermi_level": {"−1.5 to 0 eV": 0.62, "−0.3 to 0 eV": 0.42, "0 to 0.3 eV": 0.61, "0 to 1.5 eV": 0.54}, "shares_at_the_fermi_level_percent": {"Ir 5d": 34, "La 5d": 23, "Ge 4p": 22, "La 4f": 4, "Cu 3d": 3, "Ge 4s": 3, "the rest": 11}, "states_at_the_fermi_level_per_eV_per_atom_of_its_element": {"La 5d": 0.57, "La 4f": 0.09, "Ir 5d": 0.42, "Cu 3d": 0.17, "Ge 4s": 0.056, "Ge 4p": 0.37}}, "ground_state": {"method": "r²SCAN", "program": "our DFT code", "energy_above_hull_meV_per_atom": 19, "magnetic_order": "none"}, "notes_on_the_results": {"notes": ["Within 1.5 eV of the Fermi level the density of states, per eV and atom and averaged over about 0.1 eV, is highest (1.13) at the lower end of that range. Within 1.5 eV of the Fermi level it is lowest (0.28) at +0.55 eV."]}, "run_times": {"this_property": ["Our DFT code, r²SCAN single point with density of states (10 atoms, 324 k-points, 1,792-point k-mesh for the density of states): 35 s on 16 vCPUs (AMD EPYC)."]}}